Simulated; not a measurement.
{"formula": "TiCoPdSn", "space_group": "I-4m2", "property": "plasma frequency and Fermi velocity", "method": {"name": "r²SCAN", "program": "The DFT code and BoltzTraP2 26.3.1", "known_error": "In our tests on 28 metals, its plasma frequencies missed the measured ones by 13% in the median and were mostly too high, most of all in the magnets Fe and FeSn, at 1.7 and 2.6 times the measured."}, "notes": ["BoltzTraP2 interpolated the bands from 301 irreducible k-points. The sums over the Fermi surface are at 300 K, without spin–orbit coupling. The plasma frequency is Drude's, unscreened. All electrons are taken to have one mean free path λ, which isn't calculated. Correlations that make electrons heavier are left out.", "These are the figures of the magnetic order that is given, and can change much with that order.", "The remaining notes are on the crystal's structure and ground state.", "r²SCAN puts the magnetic metals Cr, Fe and Co too low in energy beside many of their compounds, so one that has been made can seem unstable, most of all where that element is among its competing phases.", "r²SCAN can give a metal moments that are too large, or that the real one lacks, and can choose the wrong order."], "structure": {"cell": {"a": 4.188, "c": 7.027}, "sites": [["Ti", "2a", 0, 0, 0], ["Co", "2c", 0, 0.5, 0.25], ["Pd", "2d", 0, 0.5, 0.75], ["Sn", "2b", 0, 0, 0.5]], "relaxed_in": "r²SCAN", "starting_structure": "a calculated one from the Alexandria database"}, "values": {"plasma_frequency_eV": 2.52, "rms_fermi_velocity_1e5_m_per_s": 3.01, "resistivity_times_mean_free_path_1e-16_ohm_m2": 26.0, "lowest_plasma_frequency_eV": 2.34, "highest_plasma_frequency_eV": 2.86, "resistivity_times_mean_free_path_along_best_axis_1e-16_ohm_m2": 16.3, "resistivity_times_mean_free_path_along_worst_axis_1e-16_ohm_m2": 37.0, "spin_polarisation_of_current_percent": 33}, "ground_state": {"method": "r²SCAN", "program": "dft", "energy_above_hull_meV_per_atom": 94, "magnetic_order": "ferromagnetic"}, "notes_on_the_results": {"notes": ["The plasma frequency is 2.34 eV in the ab plane and 2.86 along c, with a root mean square of 2.52.", "The resistivity times λ is 37.0 × 10⁻¹⁶ Ω m² in the ab plane and 16.3 along c, with a harmonic mean of 26.0.", "The mean plasma frequency is 2.06 eV for the majority spin and 1.46 eV for the minority spin, which add in squares. In these sums the two spins have 0.12 and 0.29 states per eV and atom, with root-mean-square velocities of 4.48 and 2.08 × 10⁵ m/s. With one relaxation time, the current's spin polarisation is 33%, in favour of the majority spin."]}, "run_times": {"this_property": ["r²SCAN single point with band energies, 3 runs (4 atoms, 3,456 k-points, spin-polarised): from 13 s (bands at 301 k-points) to 41 s (bands at 320 k-points) on 16 vCPUs, summing to 85 s.", "BoltzTraP2, band interpolation and Boltzmann transport, 2 runs (4 atoms, 8 bands): 6 s (114 irreducible k-points) and 6 s (301 irreducible k-points) on 4 vCPUs (Intel Xeon).", "Together these used 23 vCPU-minutes."]}}